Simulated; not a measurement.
{"formula": "C12H18NiO4", "space_group": "P-1", "property": "effective masses", "method": {"name": "r²SCAN+rVV10 without spin–orbit coupling or phonons, as the bare bands' conductivity masses, averaged over each edge's carriers at 300 K", "program": "The DFT code and BoltzTraP2 26.3.1"}, "notes": ["A carrier's mass is the harmonic mean over directions.", "The distance to the next band is the least at one k-point, among the states within 0.1 eV of the edge.", "A density-of-states mass gives the effective density of states at 300 K, and can lie under the conductivity mass where a band isn't parabolic.", "Values are capped at 50 mₑ. A heavier mass is only rough, and the interpolation's noise can make it far too light.", "Coordinates of k are in the reciprocal axes of the conventional cell."], "caution": "Some of these results are doubtful; see the notes after them.", "values": {"electron_mass_mₑ": 31, "electron_masses_by_direction_mₑ": {"at 23° from [111]": 18, "at 14° from b": 26, "at 14° from [10−1]": "over 50"}, "electron_density_of_states_mass_mₑ": 17, "effective_density_of_conduction_states_at_300_K_per_cm3": 1.7e+21, "conduction_bottom_at": "zone-boundary point k = (0, 0.5, −0.5)", "distance_to_the_next_conduction_band_eV": 0.34, "hole_mass_mₑ": 3.9, "hole_masses_by_direction_mₑ": {"at 9° from a": 1.7, "at 7° from c": 5.4, "normal to the ac plane": "over 50"}, "hole_density_of_states_mass_mₑ": 5.6, "effective_density_of_valence_states_at_300_K_per_cm3": 3.3e+20, "valence_top_at": "zone-boundary point k = (0.5, −0.5, 0.5)", "distance_to_the_next_valence_band_eV": 0.27}, "structure": {"cell": {"a": 4.998, "b": 7.856, "c": 8.505, "alpha": 111.83, "beta": 91.84, "gamma": 107.03}, "sites": [["Ni", "1a", 0, 0, 0], ["H", "2i", 0.0742, 0.7908, 0.5711], ["H", "2i", 0.0769, 0.599, 0.7074], ["H", "2i", 0.2014, 0.5549, 0.0988], ["H", "2i", 0.1059, 0.0318, 0.6971], ["H", "2i", 0.2892, 0.9801, 0.5222], ["H", "2i", 0.2637, 0.5489, 0.5316], ["H", "2i", 0.3397, 0.4879, 0.7055], ["H", "2i", 0.4008, 0.7055, 0.3073], ["H", "2i", 0.427, 0.3282, 0.874], ["C", "2i", 0.2239, 0.9379, 0.6278], ["C", "2i", 0.2828, 0.5939, 0.6705], ["C", "2i", 0.3316, 0.861, 0.1585], ["C", "2i", 0.3763, 0.6868, 0.1731], ["C", "2i", 0.4723, 0.9541, 0.7446], ["C", "2i", 0.4971, 0.2099, 0.2375], ["O", "2i", 0.1134, 0.824, 0.0528], ["O", "2i", 0.2924, 0.21, 0.143]], "relaxed_in": "r²SCAN+rVV10", "starting_structure": "a measured one from the Crystallography Open Database"}, "ground_state": {"method": "r²SCAN+rVV10", "program": "dft", "energy_above_hull_meV_per_atom": 131, "magnetic_order": "none"}, "notes_on_the_results": {"notes": ["Electrons, whose edge lies at the zone-boundary point k = (0, 0.5, −0.5): 17.7 mₑ at 23° from [111], 26.5 at 14° from b and 380 at 14° from [10−1], with a harmonic mean of 30.9. Their density-of-states mass, with all bands and valleys, is 16.6 mₑ. At the edge's own wavevector, the next band lies 0.63 eV higher. Among the states within 0.1 eV of the edge, that vertical distance falls to about 0.34 eV.", "Holes, whose edge lies at the zone-boundary point k = (0.5, −0.5, 0.5): 1.71 mₑ at 9° from a, 5.41 at 7° from c and 310 normal to the ac plane, with a harmonic mean of 3.88. Their density-of-states mass, with all bands and valleys, is 5.61 mₑ. At the edge's own wavevector, the next band lies 0.46 eV lower. Among the states within 0.1 eV of the edge, that vertical distance falls to about 0.27 eV.", "HSE06 puts the conduction bottom near k = (−0.2, 0.33, 0.33), so the electrons' masses may differ from these.", "HSE06 puts the valence top at zone-boundary point k = (0, 0.5, 0), so the holes' masses may differ from these.", "The gap of these bands, 1.93 eV, is well under HSE06's with spin–orbit coupling, 3.64, so their edges may be other states than the real ones, or have other shapes.", "The remaining notes are on the crystal's structure and ground state.", "Its volume ends 9% smaller and its cell's c ends 6% shorter than in the measured structure from which it began. The calculation leaves out thermal and zero-point expansion.", "In our tests on crystals of molecules, so narrow a gap in r²SCAN+rVV10 was typically 40 to 50% narrower than HSE06's."], "on_the_method": {"known_error": "We have no test on crystals of molecules or on bands as narrow as its electrons' and holes', whose masses depend strongly on the functional, and whose real carriers often hop as small polarons."}}, "run_times": {"this_property": ["r²SCAN+rVV10 single point with band energies, 4 runs (35 atoms, 36 k-points): from 11 s (bands at 122 k-points) to 20 s (bands at 320 k-points) on 16 vCPUs (AMD EPYC), summing to 61 s.", "BoltzTraP2, band interpolation and Boltzmann transport (35 atoms, 4 bands, 377 irreducible k-points): 4 s on 4 vCPUs (AMD EPYC).", "Together these used 17 vCPU-minutes."]}}